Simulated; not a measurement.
{"material": "La₃Se₄ on 3C-SiC(001)", "family": "contacts to silicon carbide", "design": {"semiconductor": "3C-SiC", "face": "(001)", "contact": "La3Se4"}, "name": "La₃Se₄ on 3C-SiC(001)", "semiconductor": "3C-SiC", "semiconductor_face": "(001)", "contact": "La3Se4", "contact_structure": "relaxed from COD 1537932", "contact_space_group": "I-43d", "spin": "none, so any magnetic order is left out", "terminating_element": null, "segregated_element": null, "method": "Periodic cells of alternating semiconductor and contact, each with two interfaces and its own orientation of the contact, which takes the strain. The learned potential PET-MAD chose each cell's endings and arrangement. Our DFT code then relaxed all but the semiconductor's middle in r²SCAN (PAW, 480 eV). A barrier joins r²SCAN's Fermi level to the bulk's HSE06 band edges through the electrostatic potential in that middle, with spin–orbit coupling in the valence edge. It and the interface energy are means of the cell's two interfaces. The interface energy is against the bulk semiconductor and the strained contact, whose strain energy is the learned potential's, at the chemical potentials given, which are in the middle of any range that is left free, and against the pure element for any added atoms. That with no reservoir has each cell at the potentials that favour it least, of those that the two crystals allow. A relaxation has settled once its forces are under 0.12 eV/Å and the next step promises under 0.03 eV, or once they are under 0.35 eV/Å and two steps have gained under 0.03 eV.", "check_against_measurements": {"summary": "This method failed its comparison with measurements on such contacts. Against 8 published barriers of cleanly laid or reacted contacts on bare 6H-SiC, it was 0.39 eV off (root mean square), and 0.18 eV too high on average. Seven more, on oxygen-covered 3C-SiC, were 0.71 eV too low. Over all 15, the difference between two contacts was 0.51 eV off, which is worse than the 0.41 eV of predicting none, and had the right sign in only 12 of 23 pairs that differ by 0.2 eV or more. Most compounds, and interface energies, are unchecked. The calculated gaps are 0.11 to 0.14 eV under the measured ones in Hara's thesis (Kyoto University). So these values are this method's, and aren't known to be a real contact's.", "properties": {}}, "notes": ["every interface is clean and at 0 K; the search lets the outer 3 to 4 Å of each crystal mix, which for a reactive metal can take up most or all of the contact, as that may be only 11 Å thick", "the search is short and can miss the lowest arrangement, and the barriers have no image lowering or band bending", "the k-mesh is shifted to leave out the zone's centre, so states at a band's very edge aren't sampled; a negative barrier means that the Fermi level lies in the band, and its size is rough", "VASP supplied the band edges' small steps from the k-mesh to the true extrema, and the spin–orbit shift"], "caution": "Some of these results are doubtful; see the notes after them.", "electron_barrier_eV": -0.08, "hole_barrier_eV": 2.3, "hse06_band_gap_eV": 2.22, "interface_energy_J_per_m2": 2.36, "interface_energy_with_no_reservoir_J_per_m2": 3.58, "values_are": "means over the cells", "cells_without_a_result": 0, "barrier_standard_error_eV": 0.19, "barrier_standard_error_is": "from the 0.27 eV by which such a contact's cells usually scatter", "chemical_potentials_against_the_elements_eV": {"Si": -0.36, "C": -0.36, "La": -2.69, "Se": -2.02}, "cells": [{"contact_face": "(100)", "contact_strains_percent": [-4.4, -4.4], "area_angstrom2": 75.8, "formula": "C80La18Se28Si88", "electron_barrier_eV": -0.01, "hole_barrier_eV": 2.23, "interface_energy_J_per_m2": 2.25, "rough_electron_barriers_at_the_semiconductors_upper_and_lower_faces_from_the_field_in_its_middle_eV": [0.22, -0.24], "k_mesh": [4, 4, 1], "largest_force_eV_per_angstrom": 0.09, "relaxation_settled": true, "thickest_mixed_layer_angstrom": 0.0, "contact_atoms": 46, "contact_atoms_over_3.6_angstrom_from_the_semiconductors": 35, "structure_from_the_learned_potential": {"lattice_angstrom": [[6.157, 6.157, 0.0], [-6.157, 6.157, 0.0], [-2.361, -1.28, 40.691]], "species": ["Se", "Se", "La", "Se", "Se", "La", "La", "Se", "Se", "Se", "Se", "Si", "Si", "Si", "Si", "Si", "Si", "Si", "Si", "C", "C", "C", "C", "C", "C", "C", "C", "Si", "Si", "Si", "Si", "Si", "Si", "Si", "Si", "C", "C", "C", "C", "C", "C", "C", "C", "Si", "Si", "Si", "Si", "Si", "Si", "Si", "Si", "C", "C", "C", "C", "C", "C", "C", "C", "Si", "Si", "Si", "Si", "Si", "Si", "Si", "Si", "C", "C", "C", "C", "C", "C", "C", "C", "Si", "Si", "Si", "Si", "Si", "Si", "Si", "Si", "C", "C", "C", "C", "C", "C", "C", "C", "Si", "Si", "Si", "Si", "Si", "Si", "Si", "Si", "C", "C", "C", "C", "C", "C", "C", "C", "Si", "Si", "Si", "Si", "Si", "Si", "Si", "Si", "C", "C", "C", "C", "C", "C", "C", "C", "Si", "Si", "Si", "Si", "Si", "Si", "Si", "Si", "C", "C", "C", "C", "C", "C", "C", "C", "Si", "Si", "Si", "Si", "Si", "Si", "Si", "Si", "C", "C", "C", "C", "C", "C", "C", "C", "Si", "Si", "Si", "Si", "Si", "Si", "Si", "Si", "C", "C", "C", "C", "C", "C", "C", "C", "Si", "Si", "Si", "Si", "Si", "Si", "Si", "Si", "Se", "Se", "Se", "La", "La", "Se", "La", "Se", "Se", "Se", "Se", "La", "La", "La", "Se", "Se", "La", "Se", "Se", "La", "La", "Se", "Se", "La", "Se", "Se", "La", "La", "Se", "Se", "La", "Se", "Se", "La", "La"], "cartesian_positions_angstrom": [[-4.758, 5.504, -15.235], [-1.431, 6.842, -15.25], [0.001, 9.237, -14.492], [3.678, 4.575, -14.362], [2.477, 7.74, -14.324], [5.182, 7.13, -13.335], [0.984, 5.192, -13.329], [-1.647, 4.084, -12.648], [1.648, 2.096, -12.649], [0.004, 10.904, -11.798], [-0.003, 7.577, -11.796], [4.32, 7.648, -10.43], [1.83, 4.676, -10.425], [-1.995, 4.565, -10.355], [-4.165, 7.76, -10.356], [4.307, 4.63, -10.236], [1.848, 7.694, -10.234], [-4.365, 4.638, -10.239], [-1.793, 7.687, -10.239], [1.583, 3.1, -9.32], [-1.584, 3.067, -9.32], [-1.547, 6.101, -9.307], [-4.613, 6.225, -9.308], [4.581, 6.166, -9.222], [1.572, 6.158, -9.219], [-1.531, 9.234, -9.232], [1.528, 9.248, -9.231], [-0.001, 3.082, -8.262], [0.007, 6.127, -8.208], [-0.01, 0.038, -8.21], [-0.001, 9.24, -8.161], [-3.079, 6.162, -8.144], [3.085, 9.23, -8.131], [3.072, 3.093, -8.131], [3.078, 6.161, -8.103], [0.002, 1.566, -7.122], [-0.003, 4.599, -7.121], [-0.008, 7.679, -7.104], [0.007, 10.799, -7.105], [-3.077, 7.699, -7.074], [-3.082, 4.624, -7.075], [3.08, 7.706, -7.048], [3.076, 4.616, -7.048], [1.528, 1.544, -5.994], [-1.529, 4.617, -5.994], [1.525, 4.611, -5.987], [-1.525, 1.55, -5.988], [-1.532, 7.694, -5.986], [1.531, 10.781, -5.986], [1.527, 7.694, -5.983], [-1.528, 10.782, -5.984], [-1.536, 3.085, -4.903], [-1.536, 6.155, -4.906], [-4.621, 6.163, -4.906], [1.535, 3.076, -4.903], [1.533, 6.153, -4.904], [1.533, 9.238, -4.905], [-1.534, 9.237, -4.905], [4.624, 6.165, -4.904], [0.0, 0.0, -3.81], [0.0, 3.079, -3.81], [-3.079, 3.079, -3.81], [-3.079, 6.157, -3.81], [3.079, 3.079, -3.81], [3.079, 6.157, -3.81], [0.0, 6.157, -3.81], [0.0, 9.236, -3.81], [0.0, 1.539, -2.721], [0.0, 4.618, -2.721], [-3.079, 4.618, -2.721], [-3.079, 7.696, -2.721], [3.079, 4.618, -2.721], [3.079, 7.696, -2.721], [0.0, 7.696, -2.721], [0.0, 10.775, -2.721], [1.539, 10.775, -1.633], [1.539, 1.539, -1.633], [4.618, 7.696, -1.633], [-1.539, 4.618, -1.633], [-1.539, 7.696, -1.633], [4.618, 4.618, -1.633], [1.539, 4.618, -1.633], [1.539, 7.696, -1.633], [-4.618, 6.157, -0.544], [1.539, 3.079, -0.544], [-1.539, 3.079, -0.544], [-1.539, 6.157, -0.544], [-1.539, 9.236, -0.544], [4.618, 6.157, -0.544], [1.539, 6.157, -0.544], [1.539, 9.236, -0.544], [-3.079, 3.079, 0.544], [-3.079, 6.157, 0.544], [0.0, 0.0, 0.544], [0.0, 3.079, 0.544], [0.0, 6.157, 0.544], [0.0, 9.236, 0.544], [3.079, 3.079, 0.544], [3.079, 6.157, 0.544], [-3.079, 4.618, 1.633], [-3.079, 7.696, 1.633], [0.0, 1.539, 1.633], [0.0, 4.618, 1.633], [0.0, 7.696, 1.633], [0.0, 10.775, 1.633], [3.079, 4.618, 1.633], [3.079, 7.696, 1.633], [4.618, 7.696, 2.721], [-1.539, 4.618, 2.721], [-4.618, 4.618, 2.721], [1.539, 1.539, 2.721], [1.539, 4.618, 2.721], [1.539, 7.696, 2.721], [-1.539, 7.696, 2.721], [4.618, 4.618, 2.721], [-1.539, 3.079, 3.81], [-1.539, 6.157, 3.81], [-4.618, 6.157, 3.81], [1.539, 3.079, 3.81], [1.539, 6.157, 3.81], [1.539, 9.236, 3.81], [-1.539, 9.236, 3.81], [4.618, 6.157, 3.81], [0.001, -0.001, 4.897], [-0.0, 3.077, 4.898], [-3.078, 3.077, 4.895], [-3.079, 6.156, 4.895], [3.08, 3.077, 4.895], [3.078, 6.155, 4.894], [0.001, 6.155, 4.897], [0.0, 9.233, 4.897], [3.076, 7.694, 5.988], [3.081, 4.616, 5.988], [-3.076, 7.694, 5.989], [-3.08, 4.617, 5.989], [0.001, 7.694, 5.993], [-0.0, 10.773, 5.993], [0.002, 4.615, 5.995], [0.0, 1.538, 5.995], [-1.539, 7.691, 7.074], [1.546, 1.543, 7.072], [1.54, 10.766, 7.074], [1.547, 4.611, 7.074], [4.617, 4.614, 7.075], [1.541, 7.695, 7.074], [4.611, 7.687, 7.072], [-1.543, 4.619, 7.072], [-1.535, 9.231, 8.168], [-4.613, 6.156, 8.162], [-1.554, 3.073, 8.155], [1.547, 6.153, 8.166], [-1.535, 6.157, 8.185], [1.558, 3.075, 8.186], [1.529, 9.229, 8.188], [4.608, 6.15, 8.184], [-6.144, 6.151, 9.234], [-3.093, 6.161, 9.25], [-0.019, 3.08, 9.218], [-0.024, 9.219, 9.265], [-3.04, 9.246, 9.274], [0.032, 6.15, 9.25], [3.082, 9.22, 9.251], [3.058, 6.145, 9.271], [0.004, 1.545, 10.312], [-3.054, 7.696, 10.384], [-0.017, 10.775, 10.343], [0.008, 4.589, 10.318], [-3.092, 4.612, 10.348], [0.007, 7.686, 10.383], [3.087, 4.607, 10.394], [3.054, 7.695, 10.373], [1.533, 1.889, 11.34], [-1.521, 4.886, 11.322], [1.512, 10.516, 11.375], [4.625, 7.41, 11.326], [-1.515, 7.326, 11.414], [4.618, 4.964, 11.426], [1.526, 4.378, 11.506], [1.523, 7.806, 11.545], [-4.583, 6.256, 12.908], [-1.549, 3.061, 12.956], [-1.232, 8.3, 13.528], [0.332, 5.574, 14.143], [1.644, 9.362, 14.256], [3.024, 6.815, 14.951], [-0.254, 0.963, 15.131], [-2.688, 5.244, 15.524], [1.324, 3.354, 16.261], [-0.464, 10.532, 16.212], [0.177, 6.502, 17.21], [-2.188, 8.039, 16.503], [-1.433, 4.046, 17.834], [3.036, 5.757, 17.699], [-0.6, 1.197, 18.27], [2.367, 8.591, 18.675], [-5.426, 4.825, 19.036], [-2.973, 6.399, 19.263], [-1.802, 9.529, 19.33], [-0.064, 7.188, 20.135], [1.528, 2.593, 20.116], [-0.835, 4.282, 20.833], [2.305, 5.498, 20.779], [-2.386, 1.832, 21.403], [0.092, 0.292, 21.726], [1.296, 9.499, 21.867], [-1.607, 10.249, 22.501], [-3.149, 5.704, 22.485], [-0.808, 7.356, 23.126], [2.176, 2.423, 23.048], [0.705, 4.894, 23.712], [3.156, 6.452, 24.128], [-1.744, 3.331, 24.144], [-0.075, 0.926, 24.931], [1.487, 8.855, 24.959]]}, "structure_relaxed_in_r2scan": {"lattice_angstrom": [[6.157, 6.157, 0.0], [-6.157, 6.157, 0.0], [-2.461, -1.428, 40.734]], "species": ["Se", "Se", "La", "Se", "Se", "La", "La", "Se", "Se", "Se", "Se", "Si", "Si", "Si", "Si", "Si", "Si", "Si", "Si", "C", "C", "C", "C", "C", "C", "C", "C", "Si", "Si", "Si", "Si", "Si", "Si", "Si", "Si", "C", "C", "C", "C", "C", "C", "C", "C", "Si", "Si", "Si", "Si", "Si", "Si", "Si", "Si", "C", "C", "C", "C", "C", "C", "C", "C", "Si", "Si", "Si", "Si", "Si", "Si", "Si", "Si", "C", "C", "C", "C", "C", "C", "C", "C", "Si", "Si", "Si", "Si", "Si", "Si", "Si", "Si", "C", "C", "C", "C", "C", "C", "C", "C", "Si", "Si", "Si", "Si", "Si", "Si", "Si", "Si", "C", "C", "C", "C", "C", "C", "C", "C", "Si", "Si", "Si", "Si", "Si", "Si", "Si", "Si", "C", "C", "C", "C", "C", "C", "C", "C", "Si", "Si", "Si", "Si", "Si", "Si", "Si", "Si", "C", "C", "C", "C", "C", "C", "C", "C", "Si", "Si", "Si", "Si", "Si", "Si", "Si", "Si", "C", "C", "C", "C", "C", "C", "C", "C", "Si", "Si", "Si", "Si", "Si", "Si", "Si", "Si", "C", "C", "C", "C", "C", "C", "C", "C", "Si", "Si", "Si", "Si", "Si", "Si", "Si", "Si", "Se", "Se", "Se", "La", "La", "Se", "La", "Se", "Se", "Se", "Se", "La", "La", "La", "Se", "Se", "La", "Se", "Se", "La", "La", "Se", "Se", "La", "Se", "Se", "La", "La", "Se", "Se", "La", "Se", "Se", "La", "La"], "cartesian_positions_angstrom": [[-4.744, 5.509, -15.229], [-1.436, 6.821, -15.244], [0.002, 9.231, -14.585], [3.688, 4.579, -14.359], [2.471, 7.737, -14.336], [5.22, 7.177, -13.388], [0.945, 5.135, -13.383], [-1.645, 4.052, -12.623], [1.648, 2.114, -12.626], [0.015, 10.912, -11.82], [-0.016, 7.558, -11.82], [4.323, 7.644, -10.453], [1.835, 4.672, -10.451], [-1.988, 4.562, -10.352], [-4.17, 7.754, -10.353], [4.331, 4.626, -10.228], [1.826, 7.688, -10.228], [-4.381, 4.639, -10.226], [-1.777, 7.676, -10.227], [1.592, 3.104, -9.32], [-1.592, 3.055, -9.321], [-1.546, 6.092, -9.28], [-4.611, 6.223, -9.28], [4.579, 6.168, -9.22], [1.577, 6.147, -9.218], [-1.524, 9.228, -9.216], [1.524, 9.243, -9.216], [-0.0, 3.078, -8.272], [0.016, 6.118, -8.205], [-0.017, 0.039, -8.206], [-0.0, 9.237, -8.152], [-3.079, 6.158, -8.132], [3.086, 9.226, -8.133], [3.071, 3.089, -8.133], [3.079, 6.157, -8.108], [0.002, 1.565, -7.113], [-0.002, 4.59, -7.115], [-0.005, 7.676, -7.097], [0.005, 10.798, -7.096], [-3.071, 7.697, -7.064], [-3.084, 4.618, -7.065], [3.082, 7.703, -7.045], [3.073, 4.612, -7.045], [1.529, 1.544, -5.995], [-1.528, 4.613, -5.994], [1.524, 4.608, -5.988], [-1.525, 1.55, -5.989], [-1.528, 7.693, -5.984], [1.529, 10.779, -5.984], [1.528, 7.691, -5.984], [-1.53, 10.781, -5.986], [-1.535, 3.082, -4.899], [-1.535, 6.153, -4.903], [-4.622, 6.162, -4.903], [1.535, 3.075, -4.899], [1.534, 6.152, -4.901], [1.533, 9.235, -4.902], [-1.533, 9.238, -4.902], [4.624, 6.163, -4.902], [0.0, 0.0, -3.81], [0.0, 3.079, -3.81], [-3.079, 3.079, -3.81], [-3.079, 6.157, -3.81], [3.079, 3.079, -3.81], [3.079, 6.157, -3.81], [0.0, 6.157, -3.81], [0.0, 9.236, -3.81], [0.0, 1.539, -2.721], [0.0, 4.618, -2.721], [-3.079, 4.618, -2.721], [-3.079, 7.696, -2.721], [3.079, 4.618, -2.721], [3.079, 7.696, -2.721], [0.0, 7.696, -2.721], [0.0, 10.775, -2.721], [1.539, 10.775, -1.633], [1.539, 1.539, -1.633], [4.618, 7.696, -1.633], [-1.539, 4.618, -1.633], [-1.539, 7.696, -1.633], [4.618, 4.618, -1.633], [1.539, 4.618, -1.633], [1.539, 7.696, -1.633], [-4.618, 6.157, -0.544], [1.539, 3.079, -0.544], [-1.539, 3.079, -0.544], [-1.539, 6.157, -0.544], [-1.539, 9.236, -0.544], [4.618, 6.157, -0.544], [1.539, 6.157, -0.544], [1.539, 9.236, -0.544], [-3.079, 3.079, 0.544], [-3.079, 6.157, 0.544], [0.0, 0.0, 0.544], [0.0, 3.079, 0.544], [0.0, 6.157, 0.544], [0.0, 9.236, 0.544], [3.079, 3.079, 0.544], [3.079, 6.157, 0.544], [-3.079, 4.618, 1.633], [-3.079, 7.696, 1.633], [0.0, 1.539, 1.633], [0.0, 4.618, 1.633], [0.0, 7.696, 1.633], [0.0, 10.775, 1.633], [3.079, 4.618, 1.633], [3.079, 7.696, 1.633], [4.618, 7.696, 2.721], [-1.539, 4.618, 2.721], [-4.618, 4.618, 2.721], [1.539, 1.539, 2.721], [1.539, 4.618, 2.721], [1.539, 7.696, 2.721], [-1.539, 7.696, 2.721], [4.618, 4.618, 2.721], [-1.539, 3.079, 3.81], [-1.539, 6.157, 3.81], [-4.618, 6.157, 3.81], [1.539, 3.079, 3.81], [1.539, 6.157, 3.81], [1.539, 9.236, 3.81], [-1.539, 9.236, 3.81], [4.618, 6.157, 3.81], [0.002, 0.004, 4.903], [-0.001, 3.08, 4.903], [-3.079, 3.079, 4.901], [-3.079, 6.16, 4.901], [3.081, 3.082, 4.9], [3.077, 6.157, 4.9], [0.001, 6.156, 4.903], [-0.0, 9.237, 4.902], [3.07, 7.696, 5.985], [3.084, 4.62, 5.987], [-3.07, 7.702, 5.984], [-3.082, 4.619, 5.986], [0.004, 7.697, 5.988], [0.002, 10.778, 5.988], [0.003, 4.617, 5.994], [0.002, 1.544, 5.993], [-1.534, 7.703, 7.081], [1.553, 1.557, 7.075], [1.538, 10.773, 7.082], [1.551, 4.614, 7.082], [4.621, 4.623, 7.084], [1.537, 7.702, 7.086], [4.608, 7.688, 7.073], [-1.545, 4.625, 7.074], [-1.531, 9.241, 8.171], [-4.612, 6.173, 8.146], [-1.552, 3.076, 8.139], [1.548, 6.157, 8.16], [-1.536, 6.165, 8.172], [1.566, 3.084, 8.186], [1.527, 9.237, 8.186], [4.612, 6.155, 8.175], [-6.139, 6.152, 9.238], [-3.099, 6.169, 9.241], [-0.016, 3.088, 9.213], [-0.025, 9.246, 9.294], [-3.025, 9.278, 9.302], [0.03, 6.152, 9.249], [3.082, 9.218, 9.248], [3.062, 6.134, 9.285], [0.01, 1.56, 10.286], [-3.052, 7.7, 10.374], [-0.007, 10.814, 10.342], [0.017, 4.589, 10.298], [-3.095, 4.617, 10.317], [0.002, 7.681, 10.383], [3.101, 4.636, 10.418], [3.057, 7.696, 10.344], [1.526, 1.893, 11.33], [-1.524, 4.859, 11.279], [1.515, 10.553, 11.368], [4.632, 7.397, 11.303], [-1.518, 7.296, 11.404], [4.663, 4.918, 11.601], [1.532, 4.4, 11.511], [1.537, 7.799, 11.51], [-4.549, 6.366, 12.948], [-1.642, 3.067, 12.944], [-1.272, 8.002, 13.612], [0.331, 5.416, 14.228], [1.45, 9.375, 14.129], [2.801, 6.85, 15.081], [-0.472, 0.759, 15.016], [-2.906, 5.042, 15.692], [1.205, 3.148, 16.194], [-0.663, 10.377, 16.211], [0.037, 6.357, 17.238], [-2.34, 7.833, 16.471], [-1.473, 3.864, 17.901], [2.866, 5.534, 17.734], [-0.705, 1.022, 18.307], [2.266, 8.391, 18.768], [-5.527, 4.649, 18.972], [-3.087, 6.22, 19.332], [-1.897, 9.355, 19.364], [-0.158, 6.982, 20.135], [1.43, 2.431, 20.148], [-0.952, 4.134, 20.918], [2.228, 5.319, 20.913], [-2.487, 1.66, 21.458], [-0.011, 0.126, 21.756], [1.197, 9.338, 21.911], [-1.703, 10.082, 22.514], [-3.264, 5.556, 22.492], [-0.906, 7.211, 23.187], [2.077, 2.251, 23.144], [0.614, 4.738, 23.718], [3.075, 6.273, 24.147], [-1.848, 3.208, 24.138], [-0.205, 0.781, 25.0], [1.425, 8.69, 25.012]]}}, {"contact_face": "(100)", "contact_strains_percent": [-4.4, -4.4], "area_angstrom2": 75.8, "formula": "C80La16Se26Si88", "electron_barrier_eV": -0.15, "hole_barrier_eV": 2.38, "interface_energy_J_per_m2": 2.46, "k_mesh": [4, 4, 1], "largest_force_eV_per_angstrom": 0.093, "relaxation_settled": true, "thickest_mixed_layer_angstrom": 0.0, "contact_atoms": 42, "contact_atoms_over_3.6_angstrom_from_the_semiconductors": 32, "structure_from_the_learned_potential": {"lattice_angstrom": [[6.157, 6.157, 0.0], [-6.157, 6.157, 0.0], [-0.639, -5.491, 40.071]], "species": ["La", "Se", "Se", "Se", "Se", "La", "La", "Se", "La", "Se", "Se", "Se", "Se", "Si", "Si", "Si", "Si", "Si", "Si", "Si", "Si", "C", "C", "C", "C", "C", "C", "C", "C", "Si", "Si", "Si", "Si", "Si", "Si", "Si", "Si", "C", "C", "C", "C", "C", "C", "C", "C", "Si", "Si", "Si", "Si", "Si", "Si", "Si", "Si", "C", "C", "C", "C", "C", "C", "C", "C", "Si", "Si", "Si", "Si", "Si", "Si", "Si", "Si", "C", "C", "C", "C", "C", "C", "C", "C", "Si", "Si", "Si", "Si", "Si", "Si", "Si", "Si", "C", "C", "C", "C", "C", "C", "C", "C", "Si", "Si", "Si", "Si", "Si", "Si", "Si", "Si", "C", "C", "C", "C", "C", "C", "C", "C", "Si", "Si", "Si", "Si", "Si", "Si", "Si", "Si", "C", "C", "C", "C", "C", "C", "C", "C", "Si", "Si", "Si", "Si", "Si", "Si", "Si", "Si", "C", "C", "C", "C", "C", "C", "C", "C", "Si", "Si", "Si", "Si", "Si", "Si", "Si", "Si", "C", "C", "C", "C", "C", "C", "C", "C", "Si", "Si", "Si", "Si", "Si", "Si", "Si", "Si", "C", "C", "C", "C", "C", "C", "C", "C", "Si", "Si", "Si", "Si", "Si", "Si", "Si", "Si", "Se", "Se", "Se", "Se", "La", "Se", "La", "La", "Se", "Se", "Se", "Se", "La", "La", "La", "Se", "Se", "La", "Se", "Se", "La", "La", "Se", "Se", "La", "Se", "Se", "La", "La"], "cartesian_positions_angstrom": [[-0.989, 1.519, -16.365], [2.75, 6.126, -15.738], [1.546, 2.922, -16.173], [0.495, 11.311, -15.787], [-2.096, 4.075, -15.253], [-3.492, 6.57, -14.49], [1.62, 8.768, -14.429], [-1.24, 8.423, -14.46], [3.17, 4.525, -13.088], [3.07, 7.526, -11.921], [0.057, 4.621, -11.916], [-3.139, 7.878, -11.806], [1.041, 10.979, -12.487], [-1.794, 4.624, -10.304], [1.231, 7.688, -10.312], [-1.22, 7.714, -10.277], [-1.209, 1.533, -10.294], [-4.216, 4.639, -10.368], [4.331, 4.615, -10.421], [1.738, 4.617, -10.26], [1.22, 1.553, -10.268], [-1.53, 3.079, -9.277], [1.551, 9.254, -9.331], [-1.525, 6.164, -9.27], [-1.547, 9.246, -9.266], [4.61, 6.157, -9.283], [1.523, 6.174, -9.247], [-4.608, 6.148, -9.296], [1.514, 3.079, -9.226], [3.079, 9.216, -8.178], [0.003, 9.276, -8.184], [-3.076, 6.186, -8.166], [-0.002, 6.148, -8.14], [-0.011, 3.099, -8.135], [-3.077, 9.223, -8.157], [3.084, 6.181, -8.168], [-0.002, 12.28, -8.179], [-3.081, 4.619, -7.109], [0.002, 7.716, -7.102], [3.079, 4.626, -7.099], [-0.003, 1.528, -7.099], [-0.008, 4.624, -7.063], [0.004, 10.776, -7.083], [3.077, 7.703, -7.082], [-3.078, 7.699, -7.075], [-4.613, 4.619, -5.988], [1.544, 4.621, -5.982], [1.534, 1.537, -5.986], [1.536, 7.703, -5.987], [-1.549, 4.621, -5.981], [4.615, 4.62, -5.988], [-1.538, 1.538, -5.987], [-1.534, 7.704, -5.986], [-1.541, 3.078, -4.906], [-1.54, 6.162, -4.906], [-4.618, 6.156, -4.906], [1.539, 3.078, -4.906], [1.539, 6.162, -4.907], [1.54, 9.24, -4.906], [-1.539, 9.24, -4.905], [4.617, 6.157, -4.906], [0.0, 0.0, -3.81], [0.0, 3.079, -3.81], [-3.079, 3.079, -3.81], [-3.079, 6.157, -3.81], [3.079, 3.079, -3.81], [3.079, 6.157, -3.81], [0.0, 6.157, -3.81], [0.0, 9.236, -3.81], [0.0, 1.539, -2.721], [0.0, 4.618, -2.721], [-3.079, 4.618, -2.721], [-3.079, 7.696, -2.721], [3.079, 4.618, -2.721], [3.079, 7.696, -2.721], [0.0, 7.696, -2.721], [0.0, 10.775, -2.721], [1.539, 10.775, -1.633], [1.539, 1.539, -1.633], [4.618, 7.696, -1.633], [-1.539, 4.618, -1.633], [-1.539, 7.696, -1.633], [4.618, 4.618, -1.633], [1.539, 4.618, -1.633], [1.539, 7.696, -1.633], [-4.618, 6.157, -0.544], [1.539, 3.079, -0.544], [-1.539, 3.079, -0.544], [-1.539, 6.157, -0.544], [-1.539, 9.236, -0.544], [4.618, 6.157, -0.544], [1.539, 6.157, -0.544], [1.539, 9.236, -0.544], [-3.079, 3.079, 0.544], [-3.079, 6.157, 0.544], [0.0, 0.0, 0.544], [0.0, 3.079, 0.544], [0.0, 6.157, 0.544], [0.0, 9.236, 0.544], [3.079, 3.079, 0.544], [3.079, 6.157, 0.544], [-3.079, 4.618, 1.633], [-3.079, 7.696, 1.633], [0.0, 1.539, 1.633], [0.0, 4.618, 1.633], [0.0, 7.696, 1.633], [0.0, 10.775, 1.633], [3.079, 4.618, 1.633], [3.079, 7.696, 1.633], [4.618, 7.696, 2.721], [-1.539, 4.618, 2.721], [-4.618, 4.618, 2.721], [1.539, 1.539, 2.721], [1.539, 4.618, 2.721], [1.539, 7.696, 2.721], [-1.539, 7.696, 2.721], [4.618, 4.618, 2.721], [-1.539, 3.079, 3.81], [-1.539, 6.157, 3.81], [-4.618, 6.157, 3.81], [1.539, 3.079, 3.81], [1.539, 6.157, 3.81], [1.539, 9.236, 3.81], [-1.539, 9.236, 3.81], [4.618, 6.157, 3.81], [-0.001, -0.001, 4.895], [0.001, 3.078, 4.894], [-3.079, 3.076, 4.894], [-3.078, 6.155, 4.895], [3.078, 3.076, 4.895], [3.08, 6.156, 4.894], [0.0, 6.154, 4.895], [0.001, 9.234, 4.895], [3.082, 4.617, 5.99], [-3.08, 4.614, 5.992], [0.002, 4.614, 5.992], [3.081, 7.695, 5.991], [-0.001, 10.773, 5.991], [-3.08, 7.694, 5.992], [0.003, 7.694, 5.991], [-0.003, 1.539, 5.991], [1.545, 4.62, 7.071], [-4.621, 4.615, 7.072], [-1.539, 10.768, 7.073], [-4.621, 7.687, 7.07], [-1.539, 4.604, 7.068], [1.544, 7.69, 7.07], [-1.537, 7.696, 7.068], [-1.54, 1.541, 7.074], [1.538, 3.075, 8.159], [1.543, 9.23, 8.168], [-1.536, 6.145, 8.15], [4.616, 6.158, 8.167], [-4.634, 6.15, 8.183], [1.557, 6.158, 8.185], [-1.536, 9.232, 8.184], [-1.541, 3.073, 8.196], [6.119, 6.15, 9.264], [0.02, 9.235, 9.252], [3.062, 3.076, 9.241], [-3.062, 6.142, 9.219], [-0.011, 6.149, 9.224], [3.116, 6.154, 9.268], [0.026, 3.075, 9.252], [3.054, 9.23, 9.264], [-3.084, 7.668, 10.309], [0.011, 7.675, 10.331], [-0.016, 1.544, 10.383], [-0.006, 10.761, 10.371], [3.083, 4.606, 10.353], [0.003, 4.628, 10.353], [3.093, 7.702, 10.416], [-3.083, 4.623, 10.362], [-1.545, 7.883, 11.341], [-4.609, 7.371, 11.351], [-1.547, 10.49, 11.509], [1.526, 7.384, 11.392], [-4.629, 4.939, 11.379], [1.551, 4.93, 11.364], [-1.524, 1.937, 11.456], [-1.538, 4.358, 11.386], [4.823, 7.213, 13.581], [1.72, 3.013, 12.891], [-1.542, 6.202, 13.0], [1.366, 9.209, 13.005], [-1.632, 9.295, 14.173], [2.289, 4.924, 15.541], [2.617, 7.791, 15.52], [0.408, 2.699, 15.58], [-2.093, 4.097, 16.332], [5.16, 6.686, 16.886], [-3.234, 7.721, 17.274], [-0.03, 8.927, 16.827], [-4.646, 5.191, 17.469], [-0.724, 6.14, 18.088], [3.686, 4.435, 18.163], [0.838, 3.708, 18.918], [2.057, 6.97, 18.857], [-1.552, 2.124, 19.522], [6.111, 5.801, 20.069], [-3.037, 4.627, 19.915], [0.749, 9.133, 20.725], [-3.846, 7.572, 20.442], [-1.018, 6.776, 21.1], [3.963, 3.784, 21.254], [1.461, 5.268, 21.642], [0.15, 2.72, 22.298], [3.044, 7.658, 22.239], [5.476, 6.105, 23.076], [-2.386, 4.347, 22.994]]}, "structure_relaxed_in_r2scan": {"lattice_angstrom": [[6.157, 6.157, 0.0], [-6.157, 6.157, 0.0], [-0.645, -5.428, 40.5]], "species": ["La", "Se", "Se", "Se", "Se", "La", "La", "Se", "La", "Se", "Se", "Se", "Se", "Si", "Si", "Si", "Si", "Si", "Si", "Si", "Si", "C", "C", "C", "C", "C", "C", "C", "C", "Si", "Si", "Si", "Si", "Si", "Si", "Si", "Si", "C", "C", "C", "C", "C", "C", "C", "C", "Si", "Si", "Si", "Si", "Si", "Si", "Si", "Si", "C", "C", "C", "C", "C", "C", "C", "C", "Si", "Si", "Si", "Si", "Si", "Si", "Si", "Si", "C", "C", "C", "C", "C", "C", "C", "C", "Si", "Si", "Si", "Si", "Si", "Si", "Si", "Si", "C", "C", "C", "C", "C", "C", "C", "C", "Si", "Si", "Si", "Si", "Si", "Si", "Si", "Si", "C", "C", "C", "C", "C", "C", "C", "C", "Si", "Si", "Si", "Si", "Si", "Si", "Si", "Si", "C", "C", "C", "C", "C", "C", "C", "C", "Si", "Si", "Si", "Si", "Si", "Si", "Si", "Si", "C", "C", "C", "C", "C", "C", "C", "C", "Si", "Si", "Si", "Si", "Si", "Si", "Si", "Si", "C", "C", "C", "C", "C", "C", "C", "C", "Si", "Si", "Si", "Si", "Si", "Si", "Si", "Si", "C", "C", "C", "C", "C", "C", "C", "C", "Si", "Si", "Si", "Si", "Si", "Si", "Si", "Si", "Se", "Se", "Se", "Se", "La", "Se", "La", "La", "Se", "Se", "Se", "Se", "La", "La", "La", "Se", "Se", "La", "Se", "Se", "La", "La", "Se", "Se", "La", "Se", "Se", "La", "La"], "cartesian_positions_angstrom": [[-1.443, 1.331, -16.683], [2.601, 5.802, -15.284], [1.286, 2.622, -16.429], [0.134, 11.186, -15.695], [-2.343, 4.082, -15.558], [-3.76, 6.541, -14.556], [1.59, 8.579, -14.482], [-1.228, 7.932, -14.791], [4.168, 4.416, -13.216], [3.177, 7.536, -11.913], [-0.011, 4.618, -11.905], [-3.113, 7.851, -11.86], [1.005, 10.847, -12.446], [-1.755, 4.618, -10.303], [1.257, 7.681, -10.299], [-1.212, 7.71, -10.244], [-1.219, 1.536, -10.272], [-4.194, 4.623, -10.321], [4.321, 4.621, -10.337], [1.764, 4.62, -10.308], [1.241, 1.566, -10.256], [-1.524, 3.076, -9.244], [1.557, 9.243, -9.303], [-1.528, 6.162, -9.244], [-1.544, 9.242, -9.237], [4.62, 6.159, -9.246], [1.535, 6.164, -9.241], [-4.603, 6.151, -9.288], [1.532, 3.088, -9.223], [3.088, 9.211, -8.17], [0.01, 9.262, -8.18], [-3.07, 6.184, -8.165], [0.008, 6.148, -8.15], [0.002, 3.099, -8.141], [-3.076, 9.221, -8.156], [3.083, 6.181, -8.166], [0.005, 12.285, -8.174], [-3.077, 4.619, -7.096], [0.007, 7.709, -7.085], [3.081, 4.623, -7.088], [0.005, 1.53, -7.085], [0.001, 4.624, -7.057], [0.012, 10.774, -7.072], [3.076, 7.701, -7.064], [-3.081, 7.696, -7.061], [-4.607, 4.618, -5.986], [1.548, 4.621, -5.983], [1.534, 1.537, -5.982], [1.535, 7.701, -5.982], [-1.544, 4.62, -5.985], [4.617, 4.619, -5.99], [-1.532, 1.537, -5.987], [-1.531, 7.701, -5.987], [-1.54, 3.079, -4.9], [-1.54, 6.159, -4.9], [-4.617, 6.155, -4.897], [1.54, 3.08, -4.898], [1.54, 6.159, -4.898], [1.54, 9.238, -4.897], [-1.539, 9.238, -4.9], [4.619, 6.156, -4.9], [0.0, 0.0, -3.81], [0.0, 3.079, -3.81], [-3.079, 3.079, -3.81], [-3.079, 6.157, -3.81], [3.079, 3.079, -3.81], [3.079, 6.157, -3.81], [0.0, 6.157, -3.81], [0.0, 9.236, -3.81], [0.0, 1.539, -2.721], [0.0, 4.618, -2.721], [-3.079, 4.618, -2.721], [-3.079, 7.696, -2.721], [3.079, 4.618, -2.721], [3.079, 7.696, -2.721], [0.0, 7.696, -2.721], [0.0, 10.775, -2.721], [1.539, 10.775, -1.633], [1.539, 1.539, -1.633], [4.618, 7.696, -1.633], [-1.539, 4.618, -1.633], [-1.539, 7.696, -1.633], [4.618, 4.618, -1.633], [1.539, 4.618, -1.633], [1.539, 7.696, -1.633], [-4.618, 6.157, -0.544], [1.539, 3.079, -0.544], [-1.539, 3.079, -0.544], [-1.539, 6.157, -0.544], [-1.539, 9.236, -0.544], [4.618, 6.157, -0.544], [1.539, 6.157, -0.544], [1.539, 9.236, -0.544], [-3.079, 3.079, 0.544], [-3.079, 6.157, 0.544], [0.0, 0.0, 0.544], [0.0, 3.079, 0.544], [0.0, 6.157, 0.544], [0.0, 9.236, 0.544], [3.079, 3.079, 0.544], [3.079, 6.157, 0.544], [-3.079, 4.618, 1.633], [-3.079, 7.696, 1.633], [0.0, 1.539, 1.633], [0.0, 4.618, 1.633], [0.0, 7.696, 1.633], [0.0, 10.775, 1.633], [3.079, 4.618, 1.633], [3.079, 7.696, 1.633], [4.618, 7.696, 2.721], [-1.539, 4.618, 2.721], [-4.618, 4.618, 2.721], [1.539, 1.539, 2.721], [1.539, 4.618, 2.721], [1.539, 7.696, 2.721], [-1.539, 7.696, 2.721], [4.618, 4.618, 2.721], [-1.539, 3.079, 3.81], [-1.539, 6.157, 3.81], [-4.618, 6.157, 3.81], [1.539, 3.079, 3.81], [1.539, 6.157, 3.81], [1.539, 9.236, 3.81], [-1.539, 9.236, 3.81], [4.618, 6.157, 3.81], [-0.0, 0.001, 4.897], [0.001, 3.08, 4.897], [-3.078, 3.08, 4.896], [-3.078, 6.159, 4.897], [3.08, 3.081, 4.897], [3.08, 6.159, 4.897], [0.001, 6.159, 4.897], [0.0, 9.238, 4.897], [3.083, 4.62, 5.986], [-3.078, 4.619, 5.986], [0.003, 4.619, 5.986], [3.082, 7.699, 5.983], [-0.0, 10.778, 5.986], [-3.077, 7.699, 5.984], [0.003, 7.7, 5.984], [-0.001, 1.541, 5.983], [1.546, 4.627, 7.072], [-4.619, 4.626, 7.072], [-1.537, 10.776, 7.074], [-4.618, 7.693, 7.066], [-1.536, 4.613, 7.069], [1.545, 7.694, 7.067], [-1.535, 7.707, 7.068], [-1.538, 1.553, 7.07], [1.54, 3.078, 8.145], [1.545, 9.234, 8.148], [-1.531, 6.159, 8.139], [4.617, 6.172, 8.154], [-4.624, 6.164, 8.168], [1.552, 6.166, 8.168], [-1.532, 9.241, 8.171], [-1.537, 3.082, 8.18], [6.13, 6.165, 9.252], [0.025, 9.241, 9.248], [3.066, 3.082, 9.239], [-3.055, 6.162, 9.224], [-0.008, 6.168, 9.233], [3.106, 6.17, 9.259], [0.029, 3.09, 9.247], [3.056, 9.248, 9.253], [-3.066, 7.691, 10.306], [0.005, 7.695, 10.324], [-0.002, 1.556, 10.366], [0.006, 10.78, 10.323], [3.086, 4.618, 10.314], [0.008, 4.632, 10.326], [3.089, 7.716, 10.383], [-3.078, 4.635, 10.324], [-1.537, 7.924, 11.396], [-4.589, 7.396, 11.335], [-1.533, 10.484, 11.406], [1.525, 7.42, 11.376], [-4.618, 4.941, 11.349], [1.556, 4.953, 11.324], [-1.529, 1.963, 11.397], [-1.536, 4.4, 11.385], [4.706, 7.156, 13.512], [1.7, 3.046, 12.928], [-1.54, 6.139, 12.985], [1.38, 9.333, 12.985], [-1.735, 10.317, 14.27], [1.781, 4.953, 15.829], [2.445, 7.758, 15.529], [0.403, 2.411, 15.605], [-2.062, 3.834, 16.583], [5.047, 6.314, 16.748], [-3.5, 7.468, 17.441], [-0.319, 8.781, 16.336], [-4.803, 4.761, 17.698], [-0.776, 6.202, 18.099], [3.538, 4.239, 18.283], [0.762, 3.819, 19.376], [1.863, 7.369, 18.666], [-1.642, 2.079, 19.356], [5.998, 5.821, 20.173], [-3.049, 4.537, 20.102], [0.65, 9.146, 21.001], [-3.854, 7.484, 20.522], [-1.016, 6.675, 21.357], [3.855, 3.786, 21.395], [1.418, 5.217, 22.147], [0.572, 2.57, 22.881], [3.166, 7.624, 22.14], [5.548, 6.088, 23.419], [-2.577, 4.251, 23.236]]}}], "notes_on_the_results": {"notes": ["at electron barriers under 0.02 eV the Fermi level is inside r²SCAN's own conduction band, whose electrons may hold the barrier up", "the search could add or remove atoms at the chemical potentials given, as if from a reservoir, and the interface energy includes what that gained; had the two crystals been their only source, with pure elements left over, the same cells would give 3.58 J/m², or less if those elements reacted in turn"]}, "run_times": ["structure search with the learned potential PET-MAD, 2 runs (210 to 214 atoms): 814 to 1,156 s each on 16 vCPUs (AMD EPYC).", "r²SCAN relaxation in our DFT code, 2 runs (210 to 214 atoms): 316 to 385 s each on 16 vCPUs (AMD EPYC).", "r²SCAN single point in our DFT code (214 atoms): 1,185 s on 16 vCPUs (AMD EPYC).", "r²SCAN single point in our DFT code (210 atoms): 210 s on 16 vCPUs (AMD EPYC)."]}